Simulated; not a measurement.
{"material": "amorphous Zn₀.₆Ho₀.₄O₁.₂ on monolayer MoSe₂", "family": "amorphous insulators on monolayer channels", "design": {"channel": "MoSe2", "host": "Zn", "guest": "Ho", "share": 0.4, "nitrogen": 0}, "what": "one periodic stack of amorphous Zn₀.₆Ho₀.₄O₁.₂ and monolayer MoSe₂, with two interfaces", "formula": "Ho26Mo12Zn39H8O82Se24", "method": "A stack is periodic, with one perfect trigonal prismatic sheet of 12 formula units between the two faces of a film of the insulator. The film was melted and quenched alone by the learned potential PET-MAD, with every mass set to 25 u, and four hydrogens on each face, which extra anions balance (two H₂O in an oxide). Restraints kept it within 21 Å, the anions apart, and each hydrogen on an anion near its face. That potential, with D3's dispersion, laid the sheet on the film and set the stack's height. Then r²SCAN+rVV10 relaxed its atoms for up to about eight steps at Γ, and r²SCAN at one other k-point lined up the sheet and the film's middle by the potentials at their atoms. The insulator's edges are medians over 6 cells of the glass alone, which PET-MAD quenched and r²SCAN relaxed. They are from PBE0 with 1/ε∞ of exact exchange, in one snapshot of PET-MAD's zero-point and 300 K vibrations. The sheet is cut from the 2H crystal, as r²SCAN+rVV10 relaxes that. Its edges are the free sheet's in HSE06, each moved as spin–orbit coupling moves r²SCAN's. The code is our DFT code, but for the crystal, the spin–orbit shifts and the glass's ε∞, which are VASP's.", "check_against_measurements": {"summary": "This method failed its check, against 20 barriers for holes by photoemission on MoS₂ and WS₂ of one or more layers. A change of insulator was 1.31 eV off (root mean square), where 0.5 was allowed and predicting no change gives 1.28. The values were 1.0 eV off, and the worst, one each of TiO₂ and ZnO, 2.5 eV. Three changes of channel on silica were 0.95 eV off, against 0.57. Six conduction edges by internal photoemission were from 0.4 eV too low to 1.4 eV too high. These figures are from before hydrogen was tethered to the anions in the melt. The channel's gap, which the barrier for electrons subtracts, is unchecked, as are the density, the permittivity and the bonds.", "properties": {}}, "known_limit": "Where our DFT code holds a lanthanide's 4f shell in the core, it uses pslibrary's PAW files with an added f projector. That projector was set by agreement with VASP, so a repeat in VASP isn't wholly independent.", "caveats": ["The barriers rest on the dipoles of the film's faces, which the potential and the assumed amount of hydrogen set, and the standard errors leave that out. The potential feels no long-range field, and nothing keeps a film unpolarised. So a stack's barriers are for the film's middle, between faces whose own can differ by 2 eV. An insulator that is grown on a sheet may meet it quite differently, and its screening of the sheet's gap isn't included.", "A stack has a gap if r²SCAN gives it over 0.3 eV at its one k-point. The others are averaged in, and the mean is unsound if they are the majority.", "The learned potential treated Ho as Y. DFT has Ho with its 4f shell in the core, so the edges leave out any 4f levels.", "By our own rule, a cell is partly crystallised if its cations' strongest Bragg peak is over half a perfect crystal's. Glassy ones have 0.15 to 0.4 of it, and some lie between.", "The hybrid's gaps of these glasses can miss those of real films by about 2 eV either way. Silica's is 9.9 eV against a measured 8.9 (Afanas'ev and Stesmans, 2000).", "The quick quench leaves defects in some films, such as molecules of water, or silicon with under four anions."], "this_stack": {"electron_barrier_ev": 1.258, "hole_barrier_ev": 1.094, "r2scan_gap_at_one_k_point_ev": 1.781}, "mean_of_all_stacks": {"electron_barrier_ev": 1.346, "hole_barrier_ev": 1.004, "percent_with_a_gap": 100.0}, "partly_crystallised": false, "strongest_bragg_peak_of_the_cations": 0.256, "closest_pair_across_without_hydrogen": {"atoms": "Se–O", "angstrom": 2.9}, "hydrogens_on_no_anion": 0, "oxygens_with_two_or_more_hydrogens": 0, "quench_ps": 15.6, "structure_from_learned_potential": {"lattice_angstrom": [[11.46, 0.0, 0.0], [-5.73, 9.924, 0.0], [0.0, 0.0, 26.093]], "sites_fractional": [["Mo", 0.1789, 0.6607, 0.0679], ["Se", 0.8453, 0.3279, 0.0038], ["Se", 0.8455, 0.3269, 0.1314], ["Mo", 0.3452, 0.9945, 0.0664], ["Se", 0.0088, 0.6574, 0.0055], ["Se", 0.0115, 0.6615, 0.1311], ["Mo", 0.1776, 0.1608, 0.0667], ["Se", 0.8446, 0.827, 0.0029], ["Se", 0.8446, 0.8272, 0.1306], ["Mo", 0.3445, 0.4934, 0.0672], ["Se", 0.0104, 0.1612, 0.0039], ["Se", 0.0114, 0.1605, 0.1305], ["Mo", 0.5125, 0.8283, 0.0672], ["Se", 0.1784, 0.4944, 0.0039], ["Se", 0.1787, 0.4944, 0.1313], ["Mo", 0.5131, 0.3281, 0.0676], ["Se", 0.1775, 0.9937, 0.0034], ["Se", 0.1755, 0.9931, 0.1293], ["Mo", 0.6792, 0.6603, 0.0669], ["Se", 0.3473, 0.3277, 0.0044], ["Se", 0.3437, 0.3259, 0.1305], ["Mo", 0.8441, 0.9935, 0.0671], ["Se", 0.5117, 0.6602, 0.0037], ["Se", 0.5117, 0.6603, 0.1298], ["Mo", 0.6808, 0.1608, 0.0672], ["Se", 0.3454, 0.8275, 0.0038], ["Se", 0.3454, 0.8291, 0.1308], ["Mo", 0.8435, 0.492, 0.0683], ["Se", 0.5139, 0.1621, 0.0039], ["Se", 0.5143, 0.1612, 0.1289], ["Mo", 0.0097, 0.8265, 0.0669], ["Se", 0.6785, 0.4923, 0.0039], ["Se", 0.6779, 0.4946, 0.1312], ["Mo", 0.0115, 0.3282, 0.0676], ["Se", 0.6784, 0.994, 0.0034], ["Se", 0.6788, 0.9938, 0.131], ["O", 0.9137, 0.6488, 0.5332], ["Zn", 0.2137, 0.7801, 0.6365], ["Zn", 0.4285, 0.9671, 0.4507], ["Zn", 0.8696, 0.6003, 0.383], ["Zn", 0.0102, 0.3737, 0.2637], ["O", 0.1158, 0.54, 0.4874], ["O", 0.0668, 0.6527, 0.3732], ["O", 0.0626, 0.7623, 0.7993], ["Ho", 0.5807, 0.9129, 0.6302], ["O", 0.2896, 0.7132, 0.7529], ["Zn", 0.9346, 0.5112, 0.5002], ["O", 0.3594, 0.9759, 0.8028], ["Zn", 0.9614, 0.0413, 0.8214], ["O", 0.1119, 0.8505, 0.2892], ["O", 0.3634, 0.0737, 0.9035], ["Zn", 0.4229, 0.0607, 0.5637], ["Zn", 0.8408, 0.3259, 0.3553], ["Ho", 0.3746, 0.3016, 0.5067], ["Zn", 0.2739, 0.169, 0.8753], ["O", 0.4726, 0.3023, 0.847], ["O", 0.5302, 0.0006, 0.6989], ["Zn", 0.3025, 0.1531, 0.3873], ["O", 0.4713, 0.2463, 0.4269], ["O", 0.8478, 0.2231, 0.2904], ["O", 0.4488, 0.6831, 0.6509], ["O", 0.4352, 0.4005, 0.2494], ["Ho", 0.3671, 0.7483, 0.5219], ["O", 0.3977, 0.5239, 0.8063], ["O", 0.5385, 0.0739, 0.5052], ["O", 0.797, 0.4918, 0.4454], ["O", 0.6293, 0.8424, 0.3471], ["O", 0.5766, 0.824, 0.554], ["O", 0.0195, 0.0435, 0.631], ["Zn", 0.3646, 0.9073, 0.7333], ["O", 0.2639, 0.1276, 0.6968], ["O", 0.7302, 0.7629, 0.4541], ["Ho", 0.1847, 0.3765, 0.8305], ["Zn", 0.8507, 0.2101, 0.5666], ["O", 0.6672, 0.6164, 0.581], ["Ho", 0.0552, 0.6309, 0.7341], ["Zn", 0.3976, 0.4722, 0.4027], ["O", 0.3721, 0.427, 0.6979], ["O", 0.5742, 0.3413, 0.7114], ["O", 0.9874, 0.0041, 0.7442], ["Zn", 0.6509, 0.9718, 0.7464], ["Ho", 0.066, 0.1116, 0.5528], ["O", 0.0469, 0.3468, 0.5873], ["Ho", 0.1766, 0.9929, 0.7732], ["O", 0.5604, 0.0176, 0.2857], ["Ho", 0.4573, 0.3788, 0.7728], ["O", 0.3602, 0.8706, 0.5883], ["Ho", 0.6916, 0.5823, 0.4971], ["O", 0.7829, 0.1568, 0.7439], ["Ho", 0.6046, 0.6801, 0.8416], ["Zn", 0.1815, 0.8345, 0.4018], ["O", 0.7585, 0.4325, 0.3405], ["O", 0.2394, 0.2318, 0.7911], ["O", 0.4863, 0.6652, 0.2587], ["O", 0.2683, 0.0785, 0.5417], ["Zn", 0.6821, 0.3345, 0.5765], ["O", 0.4744, 0.4972, 0.4695], ["Zn", 0.5189, 0.8362, 0.285], ["O", 0.0872, 0.3139, 0.6951], ["Zn", 0.7398, 0.5115, 0.7304], ["O", 0.4388, 0.1793, 0.3262], ["O", 0.0022, 0.9383, 0.5016], ["Ho", 0.4152, 0.2805, 0.648], ["O", 0.3252, 0.5643, 0.5591], ["Zn", 0.1893, 0.2415, 0.721], ["Ho", 0.7984, 0.8056, 0.7405], ["O", 0.5843, 0.3624, 0.5238], ["O", 0.8876, 0.0413, 0.4221], ["Zn", 0.5182, 0.6432, 0.5866], ["O", 0.9779, 0.5177, 0.2583], ["O", 0.3455, 0.0837, 0.2271], ["O", 0.813, 0.3277, 0.527], ["O", 0.728, 0.9011, 0.6844], ["O", 0.7517, 0.6239, 0.2606], ["O", 0.0986, 0.0004, 0.8525], ["Zn", 0.5714, 0.3647, 0.3661], ["O", 0.3842, 0.9228, 0.3761], ["O", 0.1607, 0.2739, 0.4902], ["O", 0.8747, 0.683, 0.6996], ["Ho", 0.2509, 0.7359, 0.8345], ["O", 0.8563, 0.4345, 0.7407], ["O", 0.24, 0.2871, 0.3847], ["O", 0.3326, 0.5939, 0.3727], ["Zn", 0.2951, 0.5766, 0.2955], ["O", 0.9988, 0.3231, 0.3827], ["O", 0.8113, 0.4398, 0.6298], ["O", 0.7017, 0.1627, 0.3939], ["Ho", 0.2437, 0.4569, 0.6357], ["Ho", 0.6862, 0.2354, 0.6871], ["O", 0.3025, 0.7462, 0.2848], ["O", 0.0729, 0.8185, 0.6094], ["Zn", 0.9785, 0.4476, 0.6224], ["O", 0.6439, 0.5896, 0.7688], ["Zn", 0.6646, 0.4143, 0.8665], ["O", 0.3046, 0.3214, 0.5895], ["Zn", 0.943, 0.9006, 0.4324], ["Ho", 0.8704, 0.3126, 0.8044], ["O", 0.0924, 0.51, 0.8157], ["O", 0.1815, 0.3937, 0.2764], ["Zn", 0.0195, 0.9179, 0.3281], ["O", 0.8221, 0.8445, 0.8285], ["Ho", 0.1339, 0.5249, 0.4065], ["Zn", 0.5431, 0.1009, 0.3556], ["O", 0.9915, 0.0673, 0.3161], ["O", 0.8779, 0.7721, 0.3717], ["Ho", 0.7126, 0.9274, 0.4865], ["Zn", 0.4572, 0.7856, 0.385], ["Zn", 0.4935, 0.1335, 0.8448], ["O", 0.8649, 0.0732, 0.5354], ["O", 0.9769, 0.211, 0.8303], ["O", 0.501, 0.8364, 0.4543], ["O", 0.1869, 0.859, 0.7033], ["O", 0.428, 0.7299, 0.8752], ["O", 0.2207, 0.2964, 0.9018], ["O", 0.6561, 0.3162, 0.2324], ["O", 0.7409, 0.5987, 0.8758], ["O", 0.764, 0.1391, 0.6325], ["Ho", 0.3238, 0.9499, 0.2899], ["Zn", 0.1623, 0.4231, 0.525], ["Ho", 0.9563, 0.777, 0.8653], ["Ho", 0.8563, 0.6544, 0.6145], ["O", 0.5969, 0.8032, 0.7759], ["O", 0.5359, 0.1924, 0.6171], ["Zn", 0.1219, 0.968, 0.6579], ["O", 0.5606, 0.5304, 0.3578], ["O", 0.6892, 0.2665, 0.8481], ["O", 0.1424, 0.7714, 0.899], ["O", 0.1297, 0.59, 0.6566], ["Zn", 0.7945, 0.4785, 0.2642], ["O", 0.1443, 0.9788, 0.3938], ["Ho", 0.8108, 0.0552, 0.3479], ["Ho", 0.6588, 0.2662, 0.4643], ["Zn", 0.4752, 0.2587, 0.2531], ["O", 0.245, 0.8244, 0.4721], ["Zn", 0.6879, 0.1815, 0.2531], ["Zn", 0.1328, 0.2472, 0.3229], ["Zn", 0.089, 0.6763, 0.2939], ["Ho", 0.9133, 0.1102, 0.681], ["Ho", 0.1166, 0.8548, 0.5274], ["Zn", 0.6859, 0.7187, 0.381], ["Zn", 0.0572, 0.2093, 0.4282], ["Zn", 0.5707, 0.5605, 0.2842], ["Ho", 0.43, 0.6426, 0.7333], ["H", 0.3525, 0.0715, 0.1911], ["H", 0.4725, 0.6515, 0.222], ["H", 0.343, 0.3811, 0.2533], ["H", 0.7735, 0.67, 0.2281], ["H", 0.1431, 0.248, 0.9236], ["H", 0.2965, 0.9787, 0.9032], ["H", 0.439, 0.7612, 0.9101], ["H", 0.1463, 0.7443, 0.9336]]}, "structure_after_r2scan": {"lattice_angstrom": [[11.46, 0.0, 0.0], [-5.73, 9.924, 0.0], [0.0, 0.0, 26.093]], "sites_fractional": [["Mo", 0.1779, 0.6153, 0.0698], ["Se", 0.8444, 0.2818, 0.006], ["Se", 0.8447, 0.2823, 0.134], ["Mo", 0.3457, 0.9495, 0.0691], ["Se", 0.0096, 0.6123, 0.0064], ["Se", 0.0108, 0.6161, 0.1334], ["Mo", 0.1785, 0.1157, 0.0687], ["Se", 0.846, 0.7831, 0.004], ["Se", 0.8439, 0.7811, 0.1319], ["Mo", 0.3443, 0.4478, 0.0687], ["Se", 0.0116, 0.1168, 0.0054], ["Se", 0.0114, 0.1147, 0.1328], ["Mo", 0.5113, 0.7818, 0.0686], ["Se", 0.1774, 0.4492, 0.0057], ["Se", 0.1789, 0.4491, 0.1334], ["Mo", 0.5123, 0.2819, 0.0694], ["Se", 0.1789, 0.9497, 0.0052], ["Se", 0.1762, 0.9467, 0.1317], ["Mo", 0.6783, 0.6155, 0.0674], ["Se", 0.3469, 0.2817, 0.0053], ["Se", 0.3446, 0.2818, 0.1325], ["Mo", 0.8448, 0.9487, 0.0686], ["Se", 0.5101, 0.6146, 0.0042], ["Se", 0.5119, 0.6147, 0.1316], ["Mo", 0.6785, 0.1151, 0.0697], ["Se", 0.3439, 0.7821, 0.0056], ["Se", 0.3458, 0.7827, 0.1331], ["Mo", 0.8434, 0.448, 0.0699], ["Se", 0.5131, 0.1156, 0.0056], ["Se", 0.5121, 0.1153, 0.1332], ["Mo", 0.0108, 0.7815, 0.0685], ["Se", 0.678, 0.4469, 0.0048], ["Se", 0.6776, 0.4512, 0.1325], ["Mo", 0.0114, 0.2826, 0.0697], ["Se", 0.6779, 0.9493, 0.0052], ["Se", 0.678, 0.9471, 0.1329], ["O", 0.9174, 0.6677, 0.5314], ["Zn", 0.2153, 0.7941, 0.636], ["Zn", 0.4378, 0.9806, 0.4507], ["Zn", 0.8736, 0.6128, 0.3835], ["Zn", 0.0041, 0.3745, 0.2665], ["O", 0.1179, 0.5548, 0.4861], ["O", 0.069, 0.6645, 0.3731], ["O", 0.0622, 0.7703, 0.7977], ["Ho", 0.5817, 0.9243, 0.6312], ["O", 0.2819, 0.7236, 0.7531], ["Zn", 0.936, 0.5257, 0.5004], ["O", 0.3585, 0.9969, 0.8008], ["Zn", 0.9589, 0.0501, 0.8181], ["O", 0.0955, 0.8499, 0.2776], ["O", 0.3666, 0.0881, 0.9036], ["Zn", 0.4285, 0.0733, 0.564], ["Zn", 0.8411, 0.3342, 0.3559], ["Ho", 0.3784, 0.3128, 0.5068], ["Zn", 0.2753, 0.1783, 0.8723], ["O", 0.4742, 0.3173, 0.8452], ["O", 0.5313, 0.0121, 0.6988], ["Zn", 0.3162, 0.1726, 0.3848], ["O", 0.4748, 0.2625, 0.4293], ["O", 0.8391, 0.2242, 0.2915], ["O", 0.4508, 0.6963, 0.6513], ["O", 0.4323, 0.4104, 0.2481], ["Ho", 0.3691, 0.7617, 0.5235], ["O", 0.3973, 0.5318, 0.8032], ["O", 0.5471, 0.0867, 0.5053], ["O", 0.7943, 0.5048, 0.4459], ["O", 0.631, 0.8549, 0.3468], ["O", 0.5785, 0.8395, 0.5549], ["O", 0.0233, 0.0597, 0.6291], ["Zn", 0.365, 0.9204, 0.7338], ["O", 0.2646, 0.1403, 0.6963], ["O", 0.7278, 0.7757, 0.4559], ["Ho", 0.1884, 0.3841, 0.8319], ["Zn", 0.855, 0.2208, 0.5654], ["O", 0.6722, 0.6316, 0.5803], ["Ho", 0.0527, 0.6485, 0.7299], ["Zn", 0.3976, 0.4812, 0.4036], ["O", 0.3716, 0.4366, 0.6965], ["O", 0.5747, 0.3508, 0.7096], ["O", 0.9858, 0.0106, 0.7416], ["Zn", 0.6535, 0.9809, 0.745], ["Ho", 0.0735, 0.1293, 0.5519], ["O", 0.0512, 0.3577, 0.586], ["Ho", 0.1763, 0.0047, 0.7713], ["O", 0.5428, 0.0252, 0.2836], ["Ho", 0.4583, 0.39, 0.7701], ["O", 0.3628, 0.883, 0.5884], ["Ho", 0.6904, 0.5918, 0.4977], ["O", 0.7855, 0.1678, 0.743], ["Ho", 0.6037, 0.6868, 0.8382], ["Zn", 0.1895, 0.8431, 0.4038], ["O", 0.7642, 0.4452, 0.3413], ["O", 0.2402, 0.2423, 0.7901], ["O", 0.4814, 0.6776, 0.2599], ["O", 0.2734, 0.0922, 0.5434], ["Zn", 0.686, 0.3433, 0.5765], ["O", 0.4778, 0.5078, 0.4697], ["Zn", 0.5076, 0.8474, 0.2863], ["O", 0.0869, 0.326, 0.6924], ["Zn", 0.7418, 0.5195, 0.7294], ["O", 0.4572, 0.2048, 0.3268], ["O", 0.0263, 0.9665, 0.4952], ["Ho", 0.415, 0.288, 0.6474], ["O", 0.328, 0.578, 0.5591], ["Zn", 0.1905, 0.2567, 0.7201], ["Ho", 0.7951, 0.8127, 0.7381], ["O", 0.5872, 0.3746, 0.5247], ["O", 0.8848, 0.0524, 0.4235], ["Zn", 0.5227, 0.658, 0.5872], ["O", 0.9743, 0.5195, 0.2582], ["O", 0.3405, 0.0883, 0.231], ["O", 0.8165, 0.3394, 0.5257], ["O", 0.7303, 0.9141, 0.6833], ["O", 0.7463, 0.6273, 0.2622], ["O", 0.0963, 0.0089, 0.8501], ["Zn", 0.5785, 0.3802, 0.367], ["O", 0.3979, 0.9333, 0.3779], ["O", 0.1665, 0.2894, 0.4899], ["O", 0.877, 0.6933, 0.698], ["Ho", 0.2353, 0.7305, 0.8342], ["O", 0.8623, 0.4465, 0.7394], ["O", 0.2407, 0.294, 0.3858], ["O", 0.3314, 0.6014, 0.3739], ["Zn", 0.2895, 0.5866, 0.2969], ["O", 0.0024, 0.3333, 0.3816], ["O", 0.8158, 0.4521, 0.6292], ["O", 0.7039, 0.1735, 0.3952], ["Ho", 0.2471, 0.466, 0.6338], ["Ho", 0.6869, 0.2445, 0.6867], ["O", 0.2947, 0.7569, 0.2889], ["O", 0.0722, 0.83, 0.6089], ["Zn", 0.9822, 0.4551, 0.6234], ["O", 0.6477, 0.5965, 0.7691], ["Zn", 0.6668, 0.4293, 0.8637], ["O", 0.3065, 0.3326, 0.5887], ["Zn", 0.9244, 0.9009, 0.4354], ["Ho", 0.8744, 0.3243, 0.8029], ["O", 0.0947, 0.5143, 0.8194], ["O", 0.1794, 0.4027, 0.2778], ["Zn", 0.0191, 0.9235, 0.3241], ["O", 0.8195, 0.8524, 0.8244], ["Ho", 0.1337, 0.5353, 0.4059], ["Zn", 0.5493, 0.1109, 0.3533], ["O", 0.9898, 0.0751, 0.3178], ["O", 0.8832, 0.788, 0.3737], ["Ho", 0.7086, 0.9411, 0.4879], ["Zn", 0.4595, 0.7933, 0.3864], ["Zn", 0.4954, 0.1498, 0.8423], ["O", 0.8705, 0.0824, 0.5347], ["O", 0.9814, 0.2225, 0.8281], ["O", 0.4993, 0.8415, 0.4562], ["O", 0.1861, 0.8727, 0.7025], ["O", 0.4174, 0.7298, 0.8717], ["O", 0.2197, 0.3009, 0.9032], ["O", 0.6543, 0.3234, 0.2309], ["O", 0.7398, 0.6132, 0.8754], ["O", 0.7659, 0.1502, 0.6319], ["Ho", 0.3048, 0.9603, 0.2986], ["Zn", 0.1658, 0.4385, 0.5239], ["Ho", 0.9543, 0.7868, 0.8616], ["Ho", 0.8588, 0.6625, 0.6131], ["O", 0.5935, 0.8062, 0.7719], ["O", 0.5392, 0.2039, 0.6177], ["Zn", 0.1207, 0.9801, 0.6574], ["O", 0.5624, 0.5433, 0.3581], ["O", 0.6927, 0.2816, 0.845], ["O", 0.1292, 0.7721, 0.8981], ["O", 0.133, 0.6034, 0.6557], ["Zn", 0.7922, 0.4843, 0.2645], ["O", 0.1901, 0.9898, 0.3683], ["Ho", 0.8103, 0.0633, 0.3494], ["Ho", 0.6606, 0.2786, 0.4644], ["Zn", 0.4733, 0.2676, 0.2524], ["O", 0.2501, 0.8424, 0.4733], ["Zn", 0.6807, 0.1859, 0.2532], ["Zn", 0.1297, 0.257, 0.3255], ["Zn", 0.0869, 0.6839, 0.2908], ["Ho", 0.9151, 0.1207, 0.6798], ["Ho", 0.1219, 0.8713, 0.528], ["Zn", 0.6861, 0.73, 0.3814], ["Zn", 0.0566, 0.2174, 0.4299], ["Zn", 0.5653, 0.5702, 0.2843], ["Ho", 0.4187, 0.651, 0.7328], ["H", 0.2649, 0.0706, 0.2098], ["H", 0.4663, 0.6612, 0.2234], ["H", 0.3398, 0.3899, 0.2529], ["H", 0.7865, 0.6926, 0.2351], ["H", 0.1357, 0.2451, 0.9208], ["H", 0.3012, 0.9928, 0.9021], ["H", 0.4344, 0.7696, 0.9055], ["H", 0.1337, 0.7467, 0.9328]]}, "definitions": "The barrier for holes is the channel's valence edge less the insulator's, and that for electrons is the insulator's conduction edge less the channel's. By our own rule, the glass's valence edge passes over one filled level for every 20 anions, which in oxides usually puts it 0.2 to 0.7 eV under the highest, and with nitrogen can put it further. Its conduction edge passes over up to as many empty levels that are spread over fewer than ten atoms.", "run_times": ["r²SCAN and HSE06 on the channel in our DFT code, 2 runs (3 to 12 atoms): 10 to 58 s each on 16 vCPUs (AMD EPYC).", "melt, quench and vibrations of the glass with PET-MAD, 6 runs (121 atoms): 2,553 to 4,402 s each on 4 vCPUs (AMD EPYC).", "r²SCAN relaxation of the glass in our DFT code, 6 runs (121 atoms): 184 to 1,174 s each on 16 vCPUs (AMD EPYC, Intel Xeon).", "levels of the glass in our DFT code, once with HSE06 and twice with dielectric-dependent PBE0, 6 runs (121 atoms): 358 to 782 s each on 16 vCPUs (AMD EPYC, Intel Xeon).", "melt and quench of the film with PET-MAD, 16 runs (155 atoms): 1,091 to 3,408 s each on 4 vCPUs (AMD EPYC, Intel Xeon).", "relaxation of the sheet on the film with PET-MAD and D3, 16 runs (191 atoms): 357 to 1,257 s each on 4 vCPUs (AMD EPYC).", "r²SCAN+rVV10 relaxation of the stack in our DFT code, 15 runs (191 atoms): 108 to 207 s each on 16 vCPUs (AMD EPYC, Intel Xeon).", "r²SCAN+rVV10 relaxation of the stack in our DFT code, with no result as it stopped with an error, 2 runs: 289 to 311 s each on 16 vCPUs (AMD EPYC)."]}